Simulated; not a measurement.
{"formula": "Ho5Mg24", "space_group": "I-43m", "property": "surface energy and work function", "of": {"face": "(2 1 1)", "terminations": ["Mg, with 2 Mg at 0.52 Å beneath it as cut", "Mg, with 2 Mg at 0.14 Å and 2 Mg at 0.72 Å beneath it as cut"]}, "method": {"name": "r²SCAN on a slab", "program": "our DFT code", "known_error": "In our r²SCAN tests, work functions were 0.2 eV too low on average and up to 0.7 (37 faces of 16 crystals), and five elements' mean surface energies within 21% of measurement; compounds' are untested."}, "notes": ["The surface stress is rough: in our test on one face of a metal, it went from 0.8 to 1.9 N/m with the mesh and the thickness.", "The cut parts a slightly buckled plane of atoms, and a face that ends in the whole plane can have very different values.", "The cut breaks 28.6 Mg–Mg (2.86 to 3.40 Å), 15.0 Ho–Mg (3.22 to 3.64 Å) and 0.7 Ho–Ho (3.62 Å) bonds per nm², for the two new faces together.", "The slab's two sides differ, so its energy and stress are their means, and any pair of numbers is in the order of the terminations.", "The slab is bare and stoichiometric. A learned potential (PET-OMat) chose its cut and starting positions, from which r²SCAN relaxed it, with its middle held. A reconstruction may have been missed, and no other thickness was tried.", "The remaining notes are on the crystal's structure and ground state.", "Ho is calculated as trivalent, with its 4f electrons held in the core, so their moment and levels are left out. Its PAW file is pslibrary's, regenerated with an added f projector that was set by agreement with VASP."], "values": {"mean_surface_energy_J_per_m2": 0.93, "work_function_eV": [3.55, 3.58], "mean_tensile_surface_stress_averaged_over_directions_N_per_m": 0.7, "outer_atoms_move_out_from_slab_middle_A": [{"Mg": -0.1}, {"Mg": -0.41}]}, "structure": {"cell": {"a": 11.207}, "sites": [["Ho", "2a", 0, 0, 0], ["Ho", "8c", 0.1867, 0.1867, 0.1867], ["Mg", "24g", 0.0901, 0.0901, 0.7188], ["Mg", "24g", 0.1436, 0.1436, 0.4674]], "relaxed_in": "r²SCAN", "starting_structure": "a calculated one from the Materials Project", "slab": {"atoms": 87, "thickness_A": 13.7, "surface_cell": {"a": 9.71, "b": 15.85, "gamma": 90.0}}}, "ground_state": {"method": "r²SCAN", "program": "our DFT code", "energy_above_hull_meV_per_atom": 4, "magnetic_order_without_4f_moments": "none"}, "notes_on_the_results": {"notes": ["Another cut of this face gives 0.95 J/m², as the mean of its two sides."]}, "run_times": {"this_property": ["The learned potential PET-OMat, first guess at the structure, which DFT may not use (29 atoms): 28 s on 4 vCPUs (AMD EPYC).", "The learned potential PET-OMat, screening and relaxations of candidate slabs, 4 runs: from 56 s (at most 112 atoms, 1 face) to 2.1 min (at most 112 atoms, 4 faces) on 16 vCPUs, summing to 6.0 min.", "Our DFT code, r²SCAN relaxation in a fixed cell, 6 runs (cell with vacuum): from 45 s (58 atoms, 16 k-points, 4 steps) to 9.2 min (87 atoms, 12 k-points, 5 steps) on 16 vCPUs, summing to 16 min.", "Our DFT code, r²SCAN single point, 9 runs: from 37 s (58 atoms, 25 k-points, cell with vacuum) to 7.0 min (87 atoms, 24 k-points, cell with vacuum) on 16 vCPUs, summing to 29 min.", "Together these used 14 vCPU-hours.", "These runs were for 6 cuts of its faces together."]}}